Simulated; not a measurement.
{"step": "Si–Si + HF → Si–F + H–Si", "site": "a vacancy of O", "place": "0.1 Å into the Si₀.₂₅Ge₀.₇₅ from interface 1, relaxed Si₀.₂₅Ge₀.₇₅(001) under SiO₂", "stack": "SiO₂ on relaxed Si₀.₂₅Ge₀.₇₅(001)", "series": ["the reactions of one O vacancy (at O143, a vacancy of O) in a stack of SiO₂ on relaxed Si₀.₂₅Ge₀.₇₅(001), by the reagent"], "model": "The clean cell has 212 atoms and is 11.2 × 11.2 Å in the plane. It repeats 18 Å of Si₀.₂₅Ge₀.₇₅ and 12 Å of amorphous SiO₂, with no vacuum. In the plane the Si₀.₂₅Ge₀.₇₅ has r²SCAN's lattice constant (a = 5.611 Å). The alloy is ordered, but its atoms that bond to the film's anions are all Si, and those that bear H are Ge. Its band edges are those of a 16-atom cell of another order, which in r²SCAN lay within 0.06 eV (about 10% of the gap) of the mean of six random 64-atom ones. The film is one small, fully bonded network of about 2.2 g/cm³, which stands in for the glass. The channel's atoms with one, two and three bonds to O number 5, 2 and 1 at interface 1, and 4, 3 and 2 at interface 2. The cell has the bonds of a model of SiO₂ on relaxed Si₀.₅Ge₀.₅(001). That is one of 48 networks that were annealed by switching bonds under a model of springs, with four H atoms on chosen sorts of site. The learned potential PET-MAD relaxed the lowest, and r²SCAN chose among eight for a low energy, a clean gap, a small field in the channel and a usual density. The cell was aged until 47 anneals and pushes with PET-MAD proposed nothing that r²SCAN put 0.01 eV lower. r²SCAN then relaxed its atoms and its period. A real interface has many local structures, and this is only one. The alloy's order has two planes of pure Ge and two of half Ge in turn, which a trend with depth will follow.", "method": "Plane-wave PAW DFT in our DFT code, with waves that fade out about a cutoff of 510 eV and end at 561, the one k-point (¼, ¼, ¼) and 0.01 eV of Gaussian smearing. A model of springs sketched routes for this step, with its possible partners and the sides from which they meet. A learned potential followed those, and proposed 4 routes. The meta-GGA r²SCAN took a single point at each one's top, and relaxed the ends of the lowest 2, with all atoms free in a fixed lattice. It ran a climbing-image nudged elastic band of five inner images on 2 of them, and the one with about the lowest top is given, with a preference for the named bonds and for low ends. The screened hybrid HSE06 then relaxed that route's ends and band again. The values in the double range-separated hybrid HISS are single points on HSE06's structures. The values in r²SCAN+rVV10 and the GGA RPBE are single points on r²SCAN's structures. The periodic images of each stage's fitted dipole are removed by this study's own model of layered dielectrics. Every functional's start, top and end were solved with a search for lower electronic states. This is one step at one site of one model, and another mechanism can be lower. The energies have no vibrations, tunnelling or temperature.", "known_errors": "Against 10 measured activation energies of H₂'s reaction with dangling bonds and of the H's loss, with zero-point terms, HSE06 was 0.35 eV off on average (16% of their size). That missed our marks, but beat predicting no change between like cases. The others' mean misses were: HISS 0.36 eV (17%), r²SCAN 0.39 eV (18%). At the Si and Ge of a channel, its barriers counted from H₂ in the gas were on average 0.33 eV too low (21%), and its energies to free an H atom 0.48 eV too high (18%). Some of the measured barriers count from H₂ dissolved in the oxide, which could move that first error by 0.1 eV (6%) either way. Those are all in Si, SiGe, SiC or SiO₂, and no other material's, passivant's or step's energy was checked. In 162 cases drawn at random, a wider search from another seed found a top over 0.1 eV lower in r²SCAN for 11, by up to 1.05 eV (65% of its barrier). In 124 cases, VASP's r²SCAN barrier on the same structures differed by 0.01 eV on average (0.9%). A site alone was relaxed once from the clean stack's structure, with no search for lower forms. ", "notes": ["In HSE06 and r²SCAN the program warned that an end may lie above its minimum, which would make the barrier from it too low.", "In r²SCAN the path dips at least 0.07 eV under its start on that side of the top, so the barrier from that dip is higher.", "In r²SCAN the path dips at least 0.08 eV under its end on that side of the top, so the barrier from that dip is higher."], "conventions": "The reaction energy is the end's less the start's. Each is this route's own local minimum, with the reactants or the products side by side, and their lowest form can lie well under it. Atoms keep their numbers in the clean stack, but for added ones and the site's own H, which follow those, and z runs across the layers. Each near atom is given in one periodic image, so a bond may cross the cell's edge. An IAO charge is an atom's charge in our DFT code's intrinsic atomic orbitals.", "bonds_in_HSE06": {"broken": ["Si103–Si105", "F213–H214"], "formed": ["Si103–F213", "Si105–H214"]}, "barrier_eV": {"HSE06": 1.92, "HISS": 2.03, "r²SCAN": 1.73, "r²SCAN+rVV10": 1.73, "RPBE": 1.66}, "reverse_barrier_eV": {"HSE06": 1.81, "HISS": 2.04, "r²SCAN": 1.73, "r²SCAN+rVV10": 1.72, "RPBE": 1.38}, "reaction_energy_eV": {"HSE06": 0.1, "HISS": -0.01, "r²SCAN": -0.01, "r²SCAN+rVV10": 0.01, "RPBE": 0.28}, "eV over the neutral site alone and HF in the gas": {"start": {"HSE06": 0.02, "HISS": -0.02, "r²SCAN": -0.17, "r²SCAN+rVV10": -0.34, "RPBE": 0.32}, "top": {"HSE06": 1.93, "HISS": 2.01, "r²SCAN": 1.55, "r²SCAN+rVV10": 1.39, "RPBE": 1.98}, "end": {"HSE06": 0.12, "HISS": -0.02, "r²SCAN": -0.18, "r²SCAN+rVV10": -0.33, "RPBE": 0.6}}, "agreement_of_the_functionals": {"spread_of_the_barrier": "0.37 eV, or 19% of HSE06's barrier", "all_give_the_reaction_energy_one_sign": false}, "paths": {"HSE06": {"distance_along_it_angstrom": [0.0, 1.49, 3.83, 6.26, 7.53, 9.0, 10.81], "uncorrected_energy_eV": [0.0, 0.09, 0.41, 1.91, 0.99, 0.07, 0.1], "lengths_angstrom": {"Si103–Si105": [2.43, 2.43, 2.44, 2.91, 3.26, 3.21, 3.27], "Si103–F213": [3.4, 3.05, 2.51, 2.62, 2.38, 1.65, 1.66], "Si105–H214": [5.11, 4.58, 3.2, 1.76, 1.61, 1.56, 1.49], "F213–H214": [0.94, 0.94, 0.95, 1.31, 2.39, 2.19, 2.14]}}, "r²SCAN": {"distance_along_it_angstrom": [0.0, 1.47, 3.48, 4.5, 6.54, 8.32, 10.07], "uncorrected_energy_eV": [0.0, -0.07, 0.31, 0.33, 1.72, -0.08, -0.01], "lengths_angstrom": {"Si103–Si105": [2.43, 2.43, 2.43, 2.44, 2.81, 3.2, 3.27], "Si103–F213": [3.35, 3.28, 2.89, 2.57, 2.16, 1.65, 1.66], "Si105–H214": [5.1, 5.06, 3.68, 3.34, 1.78, 1.56, 1.49], "F213–H214": [0.94, 0.95, 0.94, 0.96, 1.25, 2.19, 2.15]}}}, "hydrogen's_vibrations_in_r²SCAN": {"moving_atoms_with_all_others_held": ["H214"], "harmonic_modes_per_cm": {"start": [559, 692, 3519], "top": ["1013i", 804, 1621], "end": [700, 1172, 2044]}, "zero_point_energy_to_add_eV": {"barrier": {"H": -0.145, "D": -0.103}, "reverse_barrier": {"H": -0.092, "D": -0.065}, "reaction_energy": {"H": -0.053, "D": -0.037}}}, "rates": {"about": "Estimates as (kT/h) exp(−barrier/kT), with any zero-point term above, and with no entropy or tunnelling. They are for atoms that already lie as at that end, so the supply of a reactant isn't in them. A barrier under 0.15 eV has none, nor has a path with no top between its ends, or an end that is held or that lies over a dip. The isotope ratio is from the harmonic partition functions of the modes above. An error of 0.1 eV is a factor of 18 at 125 °C, and of 6 at 400 °C.", "forward at 125 °C": {"log10_per_second": {"HSE06": -9.5, "HISS": -10.9, "r²SCAN": -7.1, "r²SCAN+rVV10": -7.1, "RPBE": -6.3}, "spread_in_decades": 4.6, "rate_over_that_with_D_for_every_moving_H": 4.0}, "forward at 400 °C": {"log10_per_second": {"HSE06": -0.1, "HISS": -1.0, "r²SCAN": 1.3, "r²SCAN+rVV10": 1.3, "RPBE": 1.8}, "spread_in_decades": 2.8, "rate_over_that_with_D_for_every_moving_H": 2.5}, "reverse at 125 °C": {"log10_per_second": {"HSE06": -8.8, "HISS": -11.7, "r²SCAN": -7.8, "r²SCAN+rVV10": -7.7, "RPBE": -3.4}, "spread_in_decades": 8.3, "rate_over_that_with_D_for_every_moving_H": 2.3}, "reverse at 400 °C": {"log10_per_second": {"HSE06": 0.3, "HISS": -1.4, "r²SCAN": 0.9, "r²SCAN+rVV10": 1.0, "RPBE": 3.5}, "spread_in_decades": 4.9, "rate_over_that_with_D_for_every_moving_H": 1.8}}, "electrons_in_HSE06": {"gap of Si₀.₂₅Ge₀.₇₅, eV": 0.83, "start": {"iao_charges": {"F213": -0.51, "H214": 0.46, "Si105": 1.05, "Si103": 0.53}}, "top": {"iao_charges": {"F213": -0.61, "H214": 0.11, "Si105": 1.17, "Si103": 0.69}}, "end": {"iao_charges": {"F213": -0.53, "H214": -0.21, "Si105": 1.25, "Si103": 1.06}}}, "ends_in_HSE06": {"start": [{"atom": "F213", "bonds_angstrom": {"H214": 0.937}}, {"atom": "H214", "bonds_angstrom": {"F213": 0.937}}, {"atom": "Si105", "bonds_angstrom": {"O150": 1.643, "O209": 1.644, "Ge102": 2.419, "Si103": 2.43}, "bond_angles_degrees": [104.8, 105.2, 105.6, 107.8, 115.3, 117.4]}, {"atom": "Si103", "bonds_angstrom": {"O201": 1.668, "Si96": 2.392, "Si105": 2.43, "Ge95": 2.509}, "bond_angles_degrees": [101.1, 104.6, 109.7, 110.0, 113.1, 118.0]}], "end": [{"atom": "F213", "bonds_angstrom": {"Si103": 1.658}}, {"atom": "H214", "bonds_angstrom": {"Si105": 1.494}}, {"atom": "Si105", "bonds_angstrom": {"H214": 1.494, "O150": 1.627, "O209": 1.627, "Ge102": 2.449}, "bond_angles_degrees": [93.6, 102.6, 106.2, 113.7, 114.3, 124.4]}, {"atom": "Si103", "bonds_angstrom": {"O201": 1.643, "F213": 1.658, "Si96": 2.419, "Ge95": 2.428}, "bond_angles_degrees": [82.0, 103.5, 104.4, 109.6, 128.7, 131.0]}]}, "near_atoms_in_HSE06_angstrom": {"start": {"H214": [-3.26, 1.53, 0.88], "F213": [-3.13, 1.46, -0.04], "Si103": [0.13, 1.21, -0.95], "Si105": [1.51, -0.24, 0.43], "O150": [0.77, -1.0, 1.69], "O201": [-0.47, 2.46, -0.03], "Ge95": [-1.5, -0.15, -2.29], "O209": [2.7, 0.67, 1.09], "Si119": [-0.51, -1.71, 2.36], "O186": [0.05, 1.97, 2.49], "O193": [-1.7, -0.63, 2.46], "Ge102": [2.62, -1.71, -1.14], "Si123": [-0.41, 3.13, 1.44], "O179": [-0.98, -2.9, 1.4], "Si98": [-2.92, -1.77, -1.16], "Si128": [-1.64, -3.38, 0.0], "Si96": [1.4, 2.42, -2.59], "O189": [-4.0, -1.14, -0.06], "Si114": [-3.03, -0.03, 3.12], "O185": [-3.2, 1.51, 2.61], "O156": [-1.88, 3.65, 1.94], "H106": [3.52, -2.71, -0.41], "Si113": [4.29, 0.66, 1.38], "O151": [0.61, 4.36, 1.55], "O154": [2.75, 3.94, 0.08], "Si104": [3.18, 3.47, -1.44], "O188": [-4.31, -0.81, 2.58], "O158": [4.83, -0.85, 1.1], "H107": [-3.18, 4.08, -0.02], "Si124": [-2.71, 2.97, 3.17], "O182": [5.08, 1.63, 0.36], "Ge100": [-3.38, 4.37, -1.5], "Si92": [-4.46, 2.56, -2.59]}, "top, those over 0.1 Å from the start": {"H214": [0.0, 0.0, 0.0], "F213": [-1.16, -0.54, 0.29], "Si103": [0.02, 1.32, -1.13], "Si105": [1.61, -0.42, 0.57], "O150": [0.92, -1.11, 1.87], "Ge95": [-1.53, -0.13, -2.43], "Si119": [-0.46, -1.79, 2.44], "O193": [-1.65, -0.76, 2.74], "O179": [-0.95, -2.97, 1.47], "Si98": [-2.85, -1.68, -1.1], "O189": [-3.93, -0.93, -0.07], "O185": [-3.16, 1.47, 2.72], "H106": [3.6, -2.74, -0.47]}, "end, those over 0.1 Å from the start": {"H214": [1.45, 1.08, 0.18], "F213": [-0.2, -0.19, -0.33], "Si103": [-0.32, 1.23, -1.19], "Si105": [1.83, -0.22, 0.81], "O150": [0.94, -1.01, 1.92], "O201": [-0.75, 2.35, -0.07], "Ge95": [-1.74, -0.14, -2.6], "O209": [3.01, 0.44, 1.71], "O193": [-1.56, -0.52, 2.56], "Ge102": [2.66, -1.64, -1.0], "Si123": [-0.53, 3.08, 1.37], "O179": [-0.96, -2.74, 1.33], "Si96": [1.3, 2.39, -2.56], "O189": [-3.71, -0.98, -0.04], "Si114": [-2.94, -0.03, 3.2], "O185": [-3.23, 1.49, 2.74], "Si113": [4.58, 0.68, 1.55], "O151": [0.51, 4.31, 1.37], "O188": [-4.08, -0.99, 2.63], "O158": [5.13, -0.75, 1.06], "H107": [-3.19, 3.97, -0.07], "O182": [5.05, 1.72, 0.39]}}, "other_routes_in_r²SCAN": ["Its top lies 0.11 eV under the given one's."], "run_times": ["r²SCAN relaxation in our DFT code (212 atoms): 55 s on 16 vCPUs (AMD EPYC).", "r²SCAN single point with a search for lower states in our DFT code, 5 runs (211 to 213 atoms): 140 to 327 s each on 16 vCPUs (AMD EPYC, Intel Xeon).", "sketches of the reaction's routes from a model of springs: 3 s on 2 vCPUs (AMD EPYC).", "searches for saddles and their ends with a learned potential, and not DFT (213 atoms): 36 s on one shared H100.", "r²SCAN single point in our DFT code, 4 runs (213 atoms): 69 to 148 s each on 16 vCPUs (AMD EPYC, Intel Xeon).", "r²SCAN relaxation of a reaction's end in our DFT code, 5 runs (211 to 213 atoms): 92 to 190 s each on 16 vCPUs (AMD EPYC, Intel Xeon, Intel Xeon 6975P-C).", "r²SCAN elastic band in our DFT code, 2 runs (213 atoms): 1,466 to 1,610 s each on 16 vCPUs (AMD EPYC, Intel Xeon).", "HSE06 relaxation in our DFT code (212 atoms): 328 s on 16 vCPUs (AMD EPYC).", "HSE06 single point with a search for lower states in our DFT code (212 atoms): 38 s on one H200.", "HSE06 relaxation of a reaction's end in our DFT code, 2 runs (213 atoms): 384 to 774 s each on 16 vCPUs (AMD EPYC, Intel Xeon).", "HSE06 elastic band in our DFT code (213 atoms): 2,781 s on 32 vCPUs (AMD EPYC).", "HSE06 single point with a search for lower states in our DFT code, 3 runs (213 atoms): 811 to 1,832 s each on 32 vCPUs (Intel Xeon).", "HSE06 relaxation of a reaction's end in our DFT code (211 atoms): 15 s on one H100.", "HSE06 single point with a search for lower states in our DFT code (211 atoms): 37 s on one H100.", "HISS single point with a search for lower states in our DFT code, 3 runs (213 atoms): 633 to 1,006 s each on 32 vCPUs (AMD EPYC).", "HISS single point with a search for lower states in our DFT code, 2 runs (211 to 212 atoms): 52 to 64 s each on one H100.", "RPBE single point with a search for lower states in our DFT code, 5 runs (211 to 213 atoms): 88 to 163 s each on 16 vCPUs (AMD EPYC).", "r²SCAN+rVV10 single point with a search for lower states in our DFT code, 5 runs (211 to 213 atoms): 110 to 302 s each on 16 vCPUs (AMD EPYC, Intel Xeon).", "r²SCAN displacements of hydrogen in our DFT code, 3 runs (213 atoms): 256 to 548 s each on 16 vCPUs (AMD EPYC, Intel Xeon)."]}